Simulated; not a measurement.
{"film": "amorphous Sc₂O₃", "guest": "In", "charge": "+3", "method": "Plane-wave PAW DFT in our DFT code, at Γ, in fixed periodic cells with one added atom of the guest. Many starts were proposed by a learned potential, and r²SCAN found every structure here, with a cutoff of 330 eV, coarse grids and a held total spin. Energies are single points at those structures, with a free spin and the program's search for lower electronic states, in r²SCAN, r²SCAN+rVV10 and PBEsol at 570 eV, and in HSE06 and DD-PBE0 at 510 eV. (The cutoffs are smooth, and the program's warnings quote their upper ends, 10% higher.) Another method may prefer another site, spin or path than r²SCAN's. DD-PBE0 is PBE0 with 1/ε∞ of exact exchange, here 0.23. A full shell with a wide gap was tested for a magnetic state only in r²SCAN. There is no spin–orbit coupling, and no thermal or zero-point term. A cell's highest filled and lowest empty Kohn–Sham levels are given where they lie at the guest, shifted for its images, which can put them outside the gap.", "cells": "The film is modelled by 6 periodic cells, with no surface, which were chosen from 11 for a low energy and a wide gap. First the learned potential PET-MAD-S 1.6 quenched them from the melt at a median rate of about 300 K/ps, with springs to keep hot anions from pairing. r²SCAN, in an earlier build of our DFT code, then aged each by keeping whichever of over 100 local disturbances lowered it, and r²SCAN+rVV10 relaxed it to zero stress. This record uses 2 of them.", "check_against_measurements": "This film and charge haven't been checked. In the method's main check, which it missed, singly charged ions' barriers in SiO₂ and As₂Se₃ were about a quarter too low. Six looser comparisons were from 56% too low to 31% too high, and four disputed or doubtful measurements were missed by factors of 2 to 9.", "known_errors": "Cells' barriers scatter by a median 21% of their mean. A missed chain leaves a barrier too high, and a missed site too low. Searched twice as hard from another seed, 11 barriers under 2.8 eV moved by a mean of 7% (37% at worst). Higher ones are usually too high: 11 moved by a mean of 12% (39% at worst), mostly downwards. The RPA, at r²SCAN's structures, differed from 113 full shells' barriers by a mean of 4%, and VASP's r²SCAN from 14 barriers by 1%. In cells four times as large, 9 barriers at charge +1 moved by a mean of 1.4%, and 3 other saddles weren't found again. Real films have rarer and deeper traps, and other defects, than a few small cells do.", "film_alone": {"atoms_in_a_cell": {"O": 63, "Sc": 42}, "density_g_per_cm3": 3.88, "r²SCAN_permittivity_at_Γ_as_a_median_of_three_cells": {"static": 20.17, "optical": 4.29}, "gap_at_Γ_eV": {"r²SCAN": 4.35, "r²SCAN+rVV10": 4.34, "PBEsol": 3.83, "HSE06": 5.58, "DD-PBE0": 6.14}}, "definitions": "A cell's barrier is the highest top on the lowest chain of hops found that takes the guest from its lowest site to a site at least 10 Å away, and counts from the lowest site. The search, in r²SCAN, pulled the guest from the low sites in many directions, ran elastic bands between some of them, converged the saddles that mattered, and relaxed to both sides of each. The other methods were run only at the first site and r²SCAN's one or two highest tops, so they can miss their own highest. It's that atom's own barrier, with no field and no other defect. The charge is the whole cell's, and the barrier has no correction for its images. The film's strain energy is that of its atoms as they stand, with the guest taken away, over the untouched film. Its lasting change compares the last site with the first, each emptied and relaxed. Two of the film's atoms count as bonded up to 0.33 Å over their covalent radii's sum, unless both are Si, Ge, B or P and they share two or more N, O or C neighbours. A bond is listed as broken or made only if their distance also changes by over 0.5 Å, and a metal's contacts with metals, Si or Ge aren't listed.", "this_charge's_mean_energy_over_the_stablest_at_mid-gap_eV": {"r²SCAN": 0.0, "HSE06": 0.0}, "mean_barrier_eV": {"r²SCAN": 3.59, "r²SCAN+rVV10": 3.61, "PBEsol": 3.26, "HSE06": 3.51, "DD-PBE0": 3.52}, "methods_spread_percent_of_r²SCAN's": 10, "methods_agree_on_the_cells'_order": true, "rates": {"about": "log₁₀ of the rate a second of such a move, from each method's mean barrier, with an assumed prefactor of 10¹³ a second, no field, and the film and the charge unchanged. An error of 0.2 eV is 1.5 powers of ten at 400 °C.", "100 °C": {"r²SCAN": -35.5, "r²SCAN+rVV10": -35.8, "PBEsol": -31.0, "HSE06": -34.4, "DD-PBE0": -34.5, "r²SCAN's_slowest_and_fastest_cells": [-35.8, -35.0]}, "400 °C": {"r²SCAN": -13.9, "r²SCAN+rVV10": -14.0, "PBEsol": -11.4, "HSE06": -13.3, "DD-PBE0": -13.4, "r²SCAN's_slowest_and_fastest_cells": [-14.1, -13.6]}}, "by_cell": {"cell 1": {"search": "3 paths that a learned potential proposed, 257 pulls and 19 bands met 98 sites and 27 converged saddles, in 8,534 force calls, of which the last 5,075 gained little or nothing.", "barrier_eV": {"r²SCAN": 3.56, "r²SCAN+rVV10": 3.59, "PBEsol": 3.22, "HSE06": 3.53, "DD-PBE0": 3.53}, "r²SCAN": {"lowest_site": {"film's_bonds_changed": {"broken": {"Sc–O": 16}, "made": {"Sc–O": 14}}, "neighbours_Å": "O 2.01, O 2.04, O 2.18, O 2.25, O 2.31, O 2.34", "guest's_Bader_charge_e": 1.9, "cell's_moment_μB": 0, "film's_strain_energy_eV": 3.85, "atoms_within_3.6_Å_of_the_guest_xyz": "O 1.08 -1.61 0.52; O -0.93 1.76 -0.45; O -1.67 -1.01 0.97; O 1.64 0.88 -1.27; O -0.88 -0.86 -1.95; O 1.08 1.15 1.73; Sc -0.38 2.68 1.32; Sc -2.41 0.87 -1.61; Sc 2.12 -0.66 2.21; Sc -0.55 -2.74 1.42; Sc 0.84 -0.27 -3.01; Sc 0.61 2.71 -1.68; O 1.66 -1.91 -2.11; Sc -0.15 -2.91 -1.78; Sc 2.88 -1.90 -0.42"}, "highest_top": {"distance_from_the_lowest_site_Å": 4.3, "film's_bonds_changed_since_then": {"broken": {"Sc–O": 6}, "made": {"Sc–O": 7}}, "neighbours_Å": "O 1.98, O 2.02, O 2.08, O 2.11, O 2.33, Sc 2.76", "guest's_Bader_charge_e": 1.85, "cell's_moment_μB": 0, "film's_strain_energy_eV": 5.94, "atoms_within_3.6_Å_of_the_guest_xyz": "O -0.72 1.65 0.84; O -0.89 -0.95 1.54; O -0.11 -1.64 -1.27; O 2.02 0.52 -0.30; O 0.11 1.27 -1.96; Sc 1.34 -0.29 -2.40; Sc -1.63 -2.30 0.21; Sc 1.23 2.53 -0.76; O 1.51 0.59 2.54; Sc -2.00 0.57 2.29; Sc 2.71 -0.67 1.46; O -2.99 -0.87 -0.49; Sc 0.51 2.35 2.33; O 2.72 -2.28 0.10"}, "hops": [{"top_eV": 2.98, "neighbours_at_the_top_Å": "O 2.02, O 2.07, O 2.22, O 2.24, O 2.33, O 2.57", "next_site_eV": 1.9, "neighbours_there_Å": "O 2.07, O 2.11, O 2.17, O 2.21, O 2.22, O 2.30", "guest_moves_Å": 3.1, "film's_largest_move_Å": 2.8, "lesser_sites_passed": 2}, {"top_eV": 3.56, "neighbours_at_the_top_Å": "O 1.98, O 2.02, O 2.08, O 2.11, O 2.33, Sc 2.76", "next_site_eV": 2.7, "neighbours_there_Å": "O 1.99, O 2.10, O 2.10, O 2.11, O 2.17, Sc 2.73", "guest_moves_Å": 2.6, "film's_largest_move_Å": 2.5, "lesser_sites_passed": 2}, {"top_eV": 3.33, "neighbours_at_the_top_Å": "O 1.96, O 2.05, O 2.15, O 2.24, Sc 2.64", "next_site_eV": 0.12, "neighbours_there_Å": "O 2.06, O 2.08, O 2.09, O 2.15, O 2.27, O 2.38", "guest_moves_Å": 3.0, "film's_largest_move_Å": 1.2, "lesser_sites_passed": 2}, {"top_eV": 3.04, "neighbours_at_the_top_Å": "O 2.00, O 2.08, O 2.12, O 2.13, O 2.27", "next_site_eV": 2.27, "neighbours_there_Å": "O 2.02, O 2.07, O 2.11, O 2.18, O 2.19", "guest_moves_Å": 1.8, "film's_largest_move_Å": 3.0}, {"top_eV": 2.87, "top_is": "the highest point of a pull or a band, as no saddle converged", "neighbours_at_the_top_Å": "O 1.98, O 2.01, O 2.09, O 2.37, O 2.47", "next_site_eV": 1.76, "neighbours_there_Å": "O 2.00, O 2.04, O 2.17, O 2.26, O 2.28, O 2.47", "guest_moves_Å": 1.1, "film's_largest_move_Å": 1.9, "lesser_sites_passed": 1}], "film's_bonds_changed_at_the_end": {"broken": {"Sc–O": 11}, "made": {"Sc–O": 10}}, "lasting_change_in_the_film_eV": 1.99}}, "cell 2": {"search": "15 paths that a learned potential proposed, 275 pulls and 15 bands met 185 sites and 63 converged saddles, in 13,539 force calls, of which the last 5,035 gained little or nothing.", "barrier_eV": {"r²SCAN": 3.61, "r²SCAN+rVV10": 3.63, "PBEsol": 3.31, "HSE06": 3.49, "DD-PBE0": 3.5}, "r²SCAN": {"lowest_site": {"film's_bonds_changed": {"broken": {"Sc–O": 23}, "made": {"Sc–O": 27}}, "neighbours_Å": "O 2.12, O 2.17, O 2.19, O 2.26, O 2.31, O 2.33", "guest's_Bader_charge_e": 1.91, "cell's_moment_μB": 0, "film's_strain_energy_eV": 4.58, "atoms_within_3.6_Å_of_the_guest_xyz": "O 0.99 1.38 -1.27; O -1.74 -1.27 -0.25; O 0.79 1.34 1.54; O -1.62 1.45 -0.63; O 1.48 -1.37 -1.13; O 0.32 -1.53 1.73; Sc -2.93 0.36 0.69; Sc 1.80 -2.39 0.62; Sc 1.87 0.17 -2.61; Sc 1.88 2.66 0.19; Sc 1.81 -0.08 2.83; Sc -0.47 2.25 -2.47; O -2.04 1.77 2.03; Sc -1.53 -2.70 1.35; Sc -1.51 3.19 0.51"}, "highest_top": {"distance_from_the_lowest_site_Å": 4.9, "film's_bonds_changed_since_then": {"broken": {"Sc–O": 26}, "made": {"Sc–O": 22}}, "neighbours_Å": "O 1.98, O 2.08, O 2.10, O 2.12", "guest's_Bader_charge_e": 1.83, "cell's_moment_μB": 0, "lowest_empty_level": {"over_the_film's_valence_edge_eV": 3.33, "share_on_the_guest": 0.25}, "film's_strain_energy_eV": 6.21, "atoms_within_3.6_Å_of_the_guest_xyz": "O 0.16 -1.31 -1.47; O 0.41 1.14 1.69; O -0.11 -1.40 1.56; O -0.63 1.85 -0.83; Sc -1.45 -0.35 -2.40; Sc 1.74 -0.61 2.21; O -2.39 1.11 1.41; Sc -1.07 2.59 1.18; Sc -1.57 -0.21 2.65; O 2.18 1.07 -1.93; O -2.55 -1.44 -1.03; Sc 1.13 2.74 -1.30; O 3.07 0.59 0.86; Sc 1.63 -0.98 -2.78; Sc -0.15 -3.38 1.16; O 0.15 0.37 -3.57"}, "hops": [{"top_eV": 2.24, "neighbours_at_the_top_Å": "O 2.03, O 2.05, O 2.08, O 2.30, O 2.62", "next_site_eV": 0.05, "neighbours_there_Å": "O 2.19, O 2.21, O 2.21, O 2.22, O 2.23, O 2.27", "guest_moves_Å": 3.0, "film's_largest_move_Å": 3.0, "lesser_sites_passed": 4}, {"top_eV": 3.36, "top_is": "the highest point of a pull or a band, as no saddle converged", "neighbours_at_the_top_Å": "O 2.03, O 2.10, O 2.14, O 2.27, O 2.57", "next_site_eV": 0.3, "neighbours_there_Å": "O 2.06, O 2.07, O 2.12, O 2.15, O 2.21", "guest_moves_Å": 1.0, "film's_largest_move_Å": 1.3}, {"top_eV": 2.89, "neighbours_at_the_top_Å": "O 2.05, O 2.06, O 2.11, O 2.18, O 2.35", "next_site_eV": 1.96, "neighbours_there_Å": "O 2.05, O 2.07, O 2.15, O 2.21, O 2.31", "guest_moves_Å": 1.2, "film's_largest_move_Å": 2.4, "lesser_sites_passed": 1}, {"top_eV": 3.61, "neighbours_at_the_top_Å": "O 1.98, O 2.08, O 2.10, O 2.12", "next_site_eV": 0.78, "neighbours_there_Å": "O 1.99, O 2.03, O 2.07, O 2.09", "guest_moves_Å": 3.9, "film's_largest_move_Å": 2.0, "lesser_sites_passed": 5}, {"top_eV": 2.74, "neighbours_at_the_top_Å": "O 2.06, O 2.12, O 2.15, O 2.25, O 2.63", "next_site_eV": 0.97, "neighbours_there_Å": "O 2.02, O 2.11, O 2.11, O 2.16, O 2.19", "guest_moves_Å": 6.5, "film's_largest_move_Å": 1.7, "lesser_sites_passed": 13}, {"top_eV": 2.29, "neighbours_at_the_top_Å": "O 1.94, O 2.08, O 2.19, O 2.20, Sc 2.60", "next_site_eV": 0.75, "neighbours_there_Å": "O 2.08, O 2.08, O 2.14, O 2.18, O 2.20", "guest_moves_Å": 3.1, "film's_largest_move_Å": 1.6, "lesser_sites_passed": 1}], "film's_bonds_changed_at_the_end": {"broken": {"Sc–O": 23}, "made": {"Sc–O": 18}}, "lasting_change_in_the_film_eV": 1.12}}}, "doubts": ["Some of these results are doubtful; see the notes after them."], "notes_on_the_results": {"doubts": ["In cell 1 the guest leaves the film damaged, so a lower way probably exists, which may be a collective one.", "In cell 2 the guest leaves the film damaged, so a lower way probably exists, which may be a collective one."]}, "run_times": ["further relaxations at one charge, in r²SCAN at the searches' cutoff, in our DFT code, 2 runs (106 atoms): 57 to 70 s each on one H100.", "a stretch of the search for hops, in r²SCAN at the searches' cutoff, in our DFT code, 4 runs (106 atoms): 303 to 731 s each on one H100.", "searches for saddles and their ends with a learned potential, and not DFT, 4 runs (106 atoms): 530 to 715 s each on one shared H100.", "saddles from proposed paths, in r²SCAN at the searches' cutoff, in our DFT code, 2 runs (106 atoms): 65 to 284 s each on one H100.", "bands that could complete a lower chain, in r²SCAN at the searches' cutoff, in our DFT code, 2 runs (106 atoms): 28 to 31 s each on one H100.", "single points in r²SCAN, with the search for lower states, in our DFT code, 8 runs (105 to 106 atoms): 197 to 580 s each on 8 vCPUs (AMD EPYC 9755).", "single points in r²SCAN, then r²SCAN+rVV10, then PBEsol, with the search for lower states, in our DFT code, 4 runs (106 atoms): 142 to 209 s each on 8 vCPUs (AMD EPYC 9755).", "single points in HSE06, then DD-PBE0, with the search for lower states, in our DFT code, 4 runs (106 atoms): 15 to 21 s each on one H100.", "relaxations of the film with the guest taken out, in r²SCAN at the searches' cutoff, in our DFT code, 2 runs (105 atoms): 286 to 563 s each on 4 vCPUs (AMD EPYC 9755)."]}